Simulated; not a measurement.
{"formula": "KMnCmWO6", "space_group": "P2_1", "property": "Bader charges", "method": {"name": "r²SCAN+U (U = 1.7 eV on Mn and 3 eV on W), with Bader's analysis of the density", "program": "our DFT code", "known_error": "In our tests on over 100 crystals, our DFT code's and VASP's mean charges of an element differed by 0.01 e in the median, and by about 0.3 e at most, in perchlorates, where our DFT code's match a calculation with all the electrons."}, "notes": ["Sites are numbered by element in the order of the structure's list, and are given only where an element's atoms differ by 0.05 e or more.", "A Bader charge is not an oxidation state: in a salt it's usually smaller, and in an alloy it also counts how the atoms share the space.", "Our own script averages the atoms' charges, and gives any maximum of the density on a bond between two like atoms of a non-metal or metalloid to those atoms.", "The values leave out spin–orbit coupling.", "The remaining notes are on the crystal's structure and ground state.", "Nearly all the compounds of Cm from which the hull is built are copies of like elements' compounds, so a missing competing phase is likelier than usual.", "In our tests on oxides, the gap in r²SCAN with a U missed measured ones by 0.5 eV on average, and was about as often too wide as too narrow.", "r²SCAN+U can choose the wrong magnetic order, or give one to a crystal that really has none."], "values": {"mean_charges_e": {"K": 0.84, "Mn": 1.58, "Cm": 2.16, "W": 3.15, "O": -1.29}, "charges_of_unlike_sites_e": {"O1": -1.24, "O2": -1.27, "O3": -1.35, "O4": -1.22, "O5": -1.32, "O6": -1.33}, "mean_basin_volumes_Å3": {"K": 16.4, "Mn": 9.9, "Cm": 16.4, "W": 8.6, "O": 12.9}}, "structure": {"cell": {"a": 5.575, "b": 5.656, "c": 8.168, "beta": 90.56}, "sites": [["K", "2a", 0.2457, 0, 0.002], ["Mn", "2a", 0.2537, 0.5261, 0.7548], ["Cm", "2a", 0.2547, 0.0688, 0.5007], ["W", "2a", 0.2378, 0.5171, 0.248], ["O", "2a", 0.0356, 0.2057, 0.7559], ["O", "2a", 0.0621, 0.231, 0.2413], ["O", "2a", 0.1641, 0.4887, 0.4954], ["O", "2a", 0.2903, 0.523, 0.0267], ["O", "2a", 0.4463, 0.7807, 0.3097], ["O", "2a", 0.4828, 0.8146, 0.689]], "relaxed_in": "r²SCAN+U (U = 1.7 eV on Mn and 3 eV on W)", "starting_structure": "a guess, made by putting other elements into another crystal's structure, with its cell estimated from like compounds, by learned potentials and a fit to DFT's volumes"}, "ground_state": {"method": "r²SCAN+U", "program": "our DFT code", "energy_above_hull_meV_per_atom": 0, "magnetic_order": "antiferromagnetic"}, "run_times": {"this_property": ["Our DFT code, r²SCAN+U single point with Bader charges (40 atoms, 84 k-points, spin-polarised): 3.2 min on 16 vCPUs (Intel Xeon)."]}}